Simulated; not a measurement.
{"reaction": "HfCp(NMe2)3 + H2O → HfCp(NMe2)2(OH) + HNMe2", "what": "Exchange of NMe2 in (cyclopentadienyl)tris(dimethylamido)hafnium with H2O, in the gas", "ligands": {"Cp": "cyclopentadienyl", "NMe2": "dimethylamido", "OH": "hydroxo"}, "about": "Each species is calculated as one uncharged molecule in vacuum, in its lowest form found, whatever its form in a real solid, liquid or vapour. Molecules are chosen to fill series, and some have never been made.", "series": ["Exchange of NMe2 in MCp(NMe2)3 with H2O, in the gas", "Exchange of NMe2 in HfCp(NMe2)3 with a co-reactant, in the gas"], "method": {"program": "The DFT code, in Gaussian basis sets, with all electrons and scalar relativity (X2C).", "structures": "Shapes, conformers and spins were searched with the learned potential OrbMol-v2. The lowest few of each spin were then relaxed in PBE0-D3(BJ), which also gave the harmonic vibrations. That used x2c-TZVPPall on C and H, and the energies' basis on other atoms.", "energies": "Single points on those structures, each with a search for lower electronic states, in x2c-TZVPPall (quadruple zeta from K on) with added diffuse functions, and with no counterpoise correction. Open shells are unrestricted, and so is a singlet where that lowers it. Each species has the spin that is lowest in ωB97M-V, which is the main method. ωB97M(2) is a double hybrid.", "CCSD(T)": "On restricted Hartree–Fock orbitals, in x2c-TZVPPall, plus MP2's change on going to x2c-QZVPPall with added diffuse functions. Hf to Hg instead have cc-pwCVTZ-PP and cc-pwCVQZ-PP, with core potentials. The valence is correlated, with any shells just under it, and the rest is frozen. It isn't extrapolated to a complete basis.", "thermal_terms": "An ideal gas at 1 bar, of rigid rotors with PBE0-D3(BJ)'s unscaled harmonic vibrations. The entropy of modes under about 100 cm⁻¹ is damped by Grimme's formula. Only one conformer counts, so entropies and free energies of floppy molecules are rough. All the methods share these terms, and the spin–orbit shift.", "charges_and_bond_orders": "Intrinsic charges and spin populations come from the DFT code's own form of intrinsic atomic orbitals, and bond orders are Wiberg–Mayer indices in similar orbitals.", "spin_orbit_coupling": "Its shift is that of self-consistent two-component PBE0, in a triple-zeta basis with spin–orbit core potentials on heavy atoms. A light degenerate radical has its first-order lowering instead, and a free F, Cl or Br atom has its hydride's shift plus that lowering (an atom's from the DFT code's built-in PBE atom)."}, "check_against_measurements": "This reaction counts as unchecked, as the check had too few cases like it. On 30 measured exchange enthalpies (nearly all the mean, per ligand, of replacing all of a centre's halides, methyls or hydrides with HF or water), ωB97M-V is off by a mean of 5 kJ/mol (11%), and passes the marks that were set beforehand.", "check_of_the_search": "Of 139 random reactions that were searched again, with 2.5 times the effort and other random starts, 0 of 263 species and 2 of 32 saddles came out over 4 kJ/mol lower. The largest fall in a barrier was 41 kJ/mol (13%). The reaction enthalpies moved by a mean of 0.1 kJ/mol (0.04%). That leaves out 1 whose repeat hadn't ended.", "products_less_reactants": {"enthalpy_at_298_K_kJ_per_mol": {"ωB97M-V": -59.2, "PBE0-D3(BJ)": -55.7, "r²SCAN-D4": -61.0, "ωB97M(2)": -55.0, "CCSD(T)": -56.0}, "agreement": "The 5 values agree on its sign. They span 6 kJ/mol, or 10% of ωB97M-V's.", "its_parts_kJ_per_mol": {"ωB97M-V electronic energy": -61.5, "spin–orbit shift": 0.2, "PBE0-D3(BJ) zero-point energy": 5.7, "heating to 298 K": -3.5}, "PBE0-D3(BJ)_entropy_at_298_K_J_per_mol_K": 30, "ωB97M-V_Gibbs_energy_at_1_bar_kJ_per_mol": {"298 K": -68, "500 K": -75, "700 K": -83}, "D3(BJ)_dispersion's_part_of_PBE0's_value_kJ_per_mol": 14.7}, "barrier": {"path": "One step, in the reactant's spin, in which one molecule of the co-reactant binds to the centre, and passes a hydrogen to the leaving ligand's donor atom. No other mechanism was searched, and one may be faster. Any complex of the two reactants isn't calculated here. Where a Lewis acid meets a base such as NH3 or H2O, the barrier from their complex can be higher by 100 kJ/mol or more.", "search": "It's the lowest found in 40 tries with the learned potential OrbMol-v2, refined in PBE0-D3(BJ). Only the potential's own saddle, which lies close by, was followed downhill to both sides.", "check_against_measurements": "This kind of step is unchecked, as the check had no such case. A check on 9 measured activation energies (of β-hydride elimination from alkyls of B, Al and Ga, and of the decay of SiH4, Si2H6 and GeH4) missed its marks, as only 5 gave a saddle in PBE0. With ωB97M-V added for such saddles, 9 of the same cases give one, and ωB97M-V is off by a mean of 10 kJ/mol (6.3%), and most on Si2H6, whose saddle lies under its products. Its changes between like molecules are 83% off, and too few are clear for a verdict.", "notes": ["The saddle lies below the separate reactants, which first bind to each other."], "from_the_separate_reactants_to_the_saddle_without_tunnelling": {"enthalpy_at_298_K_kJ_per_mol": {"ωB97M-V": -12.2, "PBE0-D3(BJ)": -11.3, "r²SCAN-D4": -16.6, "ωB97M(2)": -10.5, "CCSD(T)": -9.7}, "agreement": "The 5 values agree on its sign. They span 7 kJ/mol, or 57% of ωB97M-V's.", "its_parts_kJ_per_mol": {"ωB97M-V electronic energy": -9.8, "spin–orbit shift": 0.3, "PBE0-D3(BJ) zero-point energy": 4.3, "heating to 298 K": -7.1}, "PBE0-D3(BJ)_entropy_at_298_K_J_per_mol_K": -175, "ωB97M-V_Gibbs_energy_at_1_bar_kJ_per_mol": {"298 K": 40, "500 K": 75, "700 K": 109}, "D3(BJ)_dispersion's_part_of_PBE0's_value_kJ_per_mol": -16.1}, "saddle_in_PBE0-D3(BJ)": {"imaginary_wavenumber_cm⁻¹": 267, "breaking": [{"bond": "O–H", "length_Å": 1.077, "order": 0.54}, {"bond": "Hf–N", "length_Å": 2.243, "order": 0.55}], "forming": [{"bond": "N–H", "length_Å": 1.475, "order": 0.28}, {"bond": "Hf–O", "length_Å": 2.387, "order": 0.29}], "moving_hydrogen's_intrinsic_charge_e": 0.35, "centre's_intrinsic_charge_e": 1.4, "atoms_Å": "Hf 0.000 0.000 0.000; C 1.858 1.693 -0.290; C 2.152 0.596 -1.130; C 1.167 0.537 -2.136; C 0.257 1.590 -1.911; C 0.688 2.307 -0.772; H 2.407 1.987 0.592; H 2.977 -0.091 -1.020; H 1.106 -0.199 -2.922; H -0.620 1.803 -2.503; H 0.188 3.150 -0.320; C 0.284 -1.655 2.353; N 1.123 -0.911 1.446; C 2.491 -0.943 1.875; H 0.570 -2.716 2.410; H 0.320 -1.254 3.380; H -0.766 -1.642 2.034; H 3.126 -0.355 1.214; H 2.608 -0.540 2.893; H 2.888 -1.969 1.894; C -1.322 -1.791 -2.087; N -0.456 -1.777 -0.937; C 0.264 -3.020 -0.844; H -1.864 -0.848 -2.189; H -0.760 -1.953 -3.023; H -2.070 -2.596 -2.027; H 0.866 -3.215 -1.748; H 0.940 -3.013 0.009; H -0.421 -3.875 -0.736; C -2.838 1.533 -0.676; N -2.186 0.492 0.088; C -3.131 -0.569 0.372; H -3.772 1.855 -0.195; H -2.199 2.413 -0.766; H -3.104 1.207 -1.694; H -2.671 -1.362 0.964; H -3.516 -1.041 -0.542; H -3.999 -0.190 0.930; O -0.703 1.373 1.822; H -1.604 1.086 1.307; H -0.654 0.997 2.701"}}, "rates": {"method": "Transition-state theory for this one path, with no tunnelling or recrossing, for a free precursor molecule in 100 Pa of the co-reactant. It's capped where the step or its reverse would outrun the collisions of hard spheres 5 Å across. Where the two bind by over about 90 kJ/mol, most of the precursor can be held as their complex, and reacts more slowly than this. It's the forward rate alone, in the high-pressure limit, so a small molecule at a reactor's pressure can be far slower, and a surface far faster. The rates aren't checked against measurements, and an error of 10 kJ/mol changes one 8-fold at 300 °C. The methods share their entropies, whose error can be tenfold too, and isn't in the spread.", "200 °C": {"log10_of_the_rate_per_s": {"ωB97M-V": 2.3, "PBE0-D3(BJ)": 2.2, "r²SCAN-D4": 2.7, "ωB97M(2)": 2.1, "CCSD(T)": 2.0}, "spread_across_methods_in_powers_of_ten": 0.8, "in_ωB97M-V": {"set_by": "the saddle", "ΔH_kJ_per_mol": -13, "log10_of_the_prefactor_of_exp(−ΔH/RT)_per_s": 0.8}}, "300 °C": {"log10_of_the_rate_per_s": {"ωB97M-V": 2.1, "PBE0-D3(BJ)": 2.1, "r²SCAN-D4": 2.5, "ωB97M(2)": 2.0, "CCSD(T)": 1.9}, "spread_across_methods_in_powers_of_ten": 0.6, "in_ωB97M-V": {"set_by": "the saddle", "ΔH_kJ_per_mol": -12, "log10_of_the_prefactor_of_exp(−ΔH/RT)_per_s": 1.0}}, "400 °C": {"log10_of_the_rate_per_s": {"ωB97M-V": 2.1, "PBE0-D3(BJ)": 2.0, "r²SCAN-D4": 2.4, "ωB97M(2)": 1.9, "CCSD(T)": 1.9}, "spread_across_methods_in_powers_of_ten": 0.5, "in_ωB97M-V": {"set_by": "the saddle", "ΔH_kJ_per_mol": -12, "log10_of_the_prefactor_of_exp(−ΔH/RT)_per_s": 1.1}}}, "species": [{"species": "HfCp(NMe2)3", "name": "(cyclopentadienyl)tris(dimethylamido)hafnium", "formula": "C11H23HfN3", "spin": "singlet", "starts_relaxed": {"by the learned potential": 44, "by DFT, until clearly higher": 1}, "in_PBE0-D3(BJ)": {"bonds_to_the_centre": [{"ligand": "Cp", "count": 1, "binds": "by 5 of its 5 possible donor atoms", "distances_Å": {"Hf–C": [2.515, 2.531, 2.541, 2.555, 2.555]}, "sum_of_those_bonds'_orders": 1.02, "ligand's_intrinsic_charge_e": -0.39}, {"ligand": "NMe2", "count": 3, "distances_Å": {"Hf–N": 2.044}, "bond_order": 0.98, "relaxed_force_constant_N_per_m": 293, "ligand's_intrinsic_charge_e": -0.31}], "angles_degrees": {"Cp–Hf–N": [112, 116, 118], "N–Hf–N": [102, 103, 105]}, "centre's_charge_e": {"intrinsic": 1.34, "Bader": 2.39}, "dipole_moment_D": 0.19, "highest_filled_level_eV": -5.57, "orbital_gap_eV": 5.29, "zero_point_energy_kJ_per_mol": 862.3, "entropy_at_298_K_J_per_mol_K": 610, "strongest_harmonic_infrared_bands_[cm⁻¹,km/mol]": [[992, 345], [1286, 141], [2955, 401], [2964, 403], [2994, 210]], "atoms_Å": "Hf 0.000 0.000 0.000; C 1.591 1.993 -0.160; C 2.215 0.937 -0.863; C 1.432 0.645 -1.997; C 0.316 1.507 -1.988; C 0.419 2.345 -0.854; H 1.942 2.438 0.759; H 3.131 0.439 -0.586; H 1.637 -0.121 -2.729; H -0.480 1.530 -2.718; H -0.286 3.110 -0.569; C -0.023 -1.059 2.782; N 0.843 -0.414 1.815; C 2.146 -0.202 2.388; H 0.371 -2.041 3.083; H -0.124 -0.457 3.697; H -1.024 -1.212 2.374; H 2.816 0.292 1.687; H 2.092 0.417 3.296; H 2.616 -1.153 2.682; C -0.749 -1.980 -2.220; N -0.263 -1.824 -0.874; C 0.081 -3.098 -0.294; H -1.024 -1.017 -2.659; H 0.000 -2.445 -2.880; H -1.646 -2.616 -2.254; H 0.857 -3.615 -0.878; H 0.458 -2.973 0.722; H -0.790 -3.770 -0.252; C -2.194 1.663 1.295; N -1.924 0.501 0.488; C -3.140 -0.133 0.053; H -2.802 1.408 2.176; H -1.268 2.110 1.667; H -2.741 2.442 0.741; H -2.921 -1.028 -0.531; H -3.758 0.536 -0.567; H -3.764 -0.437 0.908"}}, {"species": "H2O", "name": "water", "formula": "H2O", "smiles": "O", "spin": "singlet"}, {"species": "HfCp(NMe2)2(OH)", "name": "(cyclopentadienyl)bis(dimethylamido)(hydroxo)hafnium", "formula": "C9H18HfN2O", "spin": "singlet", "starts_relaxed": {"by the learned potential": 32, "by DFT, until clearly higher": 2}, "in_PBE0-D3(BJ)": {"bonds_to_the_centre": [{"ligand": "Cp", "count": 1, "binds": "by 5 of its 5 possible donor atoms", "distances_Å": {"Hf–C": [2.496, 2.5, 2.514, 2.545, 2.551]}, "sum_of_those_bonds'_orders": 1.07, "ligand's_intrinsic_charge_e": -0.37}, {"ligand": "NMe2", "count": 2, "distances_Å": {"Hf–N": 2.034}, "bond_order": 0.97, "relaxed_force_constant_N_per_m": 297, "ligand's_intrinsic_charge_e": -0.3}, {"ligand": "OH", "count": 1, "distances_Å": {"Hf–O": 1.953}, "bond_order": 0.97, "relaxed_force_constant_N_per_m": 280, "ligand's_intrinsic_charge_e": -0.41}], "angles_degrees": {"Cp–Hf–N": [111, 118], "Cp–Hf–O": [116], "N–Hf–N": [101], "N–Hf–O": [102, 108]}, "centre's_charge_e": {"intrinsic": 1.4, "Bader": 2.44}, "dipole_moment_D": 1.13, "highest_filled_level_eV": -5.6, "orbital_gap_eV": 5.3, "zero_point_energy_kJ_per_mol": 681.6, "entropy_at_298_K_J_per_mol_K": 557, "strongest_harmonic_infrared_bands_[cm⁻¹,km/mol]": [[365, 180], [986, 154], [2952, 289], [2968, 221], [4009, 126]], "atoms_Å": "Hf 0.000 0.000 0.000; C -0.073 2.354 -0.839; C 0.140 2.430 0.554; C -1.025 1.961 1.195; C -1.965 1.614 0.197; C -1.379 1.859 -1.057; H 0.639 2.624 -1.605; H 1.044 2.762 1.040; H -1.168 1.879 2.262; H -2.952 1.212 0.367; H -1.837 1.680 -2.017; C -0.618 -2.619 1.046; N -1.056 -1.247 1.210; C -2.136 -1.164 2.152; H 0.202 -2.693 0.325; H -1.430 -3.265 0.684; H -0.254 -3.041 1.994; H -1.840 -1.554 3.138; H -2.463 -0.134 2.291; H -3.008 -1.752 1.828; C 2.248 -0.497 2.108; N 1.886 -0.235 0.741; C 3.028 0.129 -0.059; H 2.689 0.385 2.599; H 1.373 -0.798 2.686; H 2.992 -1.305 2.178; H 3.522 1.044 0.306; H 2.739 0.298 -1.100; H 3.786 -0.668 -0.063; O 0.153 -0.844 -1.754; H -0.154 -0.758 -2.651"}}, {"species": "HNMe2", "name": "dimethylamine", "formula": "C2H7N", "smiles": "CNC", "spin": "singlet"}], "run_times": ["search over shapes, conformers and spins, with the learned potential OrbMol-v2, 4 runs (3 to 38 atoms): 13 to 651 s each on 4 vCPUs (AMD EPYC, Intel Xeon).", "PBE0-D3(BJ) relaxations and vibrations, in the DFT code, 2 runs (31 to 38 atoms): 439 to 470 s each on 16 vCPUs (AMD EPYC).", "single points in four functionals, with PBE0's charges and bond orders, in the DFT code, 3 runs (31 to 41 atoms): 152 to 249 s each on 16 vCPUs (AMD EPYC).", "PBE0-D3(BJ) relaxations and vibrations, in the DFT code, 2 runs (3 to 10 atoms): 7 to 17 s each on 4 vCPUs (AMD EPYC).", "single points in four functionals, with PBE0's charges and bond orders, in the DFT code, 2 runs (3 to 10 atoms): 13 to 28 s each on 4 vCPUs (AMD EPYC).", "PBE0 single points without and with spin–orbit coupling, in the DFT code, 3 runs (31 to 41 atoms): 14 to 20 s each on 16 vCPUs (AMD EPYC).", "CCSD(T) in a triple-zeta basis, and MP2 in a quadruple-zeta one, in the DFT code, 2 runs (38 to 41 atoms): 158 to 204 s each on one H200.", "PBE0 single points without and with spin–orbit coupling, in the DFT code, 2 runs (3 to 10 atoms): 3 to 4 s each on 4 vCPUs (AMD EPYC).", "CCSD(T) in a triple-zeta basis, and MP2 in a quadruple-zeta one, in the DFT code (3 atoms): 3 s on 4 vCPUs (AMD EPYC).", "CCSD(T) in a triple-zeta basis, and MP2 in a quadruple-zeta one, in the DFT code (31 atoms): 96 s on one H100.", "CCSD(T) in a triple-zeta basis, and MP2 in a quadruple-zeta one, in the DFT code (10 atoms): 11 s on 8 vCPUs (AMD EPYC).", "search for the saddle point, with the learned potential OrbMol-v2 (41 atoms): 2,663 s on 4 vCPUs (AMD EPYC).", "PBE0-D3(BJ) saddle search and vibrations, in the DFT code (41 atoms): 432 s on 16 vCPUs (AMD EPYC)."]}